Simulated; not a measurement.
{"material": "TiRuSi", "space_group": "Pnma (62)", "method": "Plane-wave PAW DFT in our DFT code, on a perfect, fully ordered crystal, which may really be disordered, or stable only at another pressure or temperature. The main method, r²SCAN, relaxed it at 0 K within its space group, and searched its primitive cell for a lower electronic or magnetic state. Its Fermi surface is in r²SCAN, PBEsol, LAK (the meta-GGA of Lebeda, Aschebrock and Kümmel), HSE06 and r²SCAN with spin–orbit coupling, all from that structure and any moments, with no further search. Spin–orbit coupling is left out unless it's named. The interpolated bands were cut into sheets at a row of energies, for a thermal mean at 295 K, and Chambers's formula was summed over the electrons' semiclassical orbits on them, without magnetic breakdown. Except in any section on phonons, the scattering isn't calculated. Every state is assumed to have either the same mean free path λ or the same relaxation time, whose size then cancels from the weak-field Hall coefficient.", "definitions": "The Hall tensor R is that of E = (R B) × J, and is negative for electrons. Its mean is a third of its trace. The Hall density is 1/|eR|, from that mean, and counts the carriers only for a single round pocket. ρλ is the resistivity times an equal path, and its mean is that of the mean conductivity. The Hall mobility is the size of the mean R over the mean resistivity, so in an anisotropic metal it mixes directions. It's left out where the anisotropy is extreme, or puts it above the mobility for every choice of axes. The ballistic conductance is per area of the named plane. x lies along a, y in the plane of a and b, and z at right angles to both.", "tests": "Our tests, as shares of a Hall tensor's largest component (or of 0.5e-10 m³/C, if that is more), for assumed scattering: in the main method, finer meshes and sheets moved about 4,000 metals' tensors at 0 K by a median 0.3%, about one in 100 by over 10%, and the worst by 56%. Our own sum over the triangles stands in for the orbits where the usual sheets failed, where ρλ differs over tenfold between directions, or where the tensors at 0 and 295 K lie very far apart. In PBEsol, VASP with BoltzTraP2 repeated 131 cells of up to 8 atoms within a median 2.5% for equal paths and 5% for equal times, though a tenth were over about 20% off, and the worst 73%. The finer settings moved the mean transverse magnetoresistance at 100 T nm by a median 0.3% of itself and up to 20%, where it's over 0.001%. HSE06's k-mesh is twice as coarse as the others', and neither it nor the phonons' meshes were tested.", "lab_check": "Our Hall coefficients missed their lab check, which was fixed beforehand for equal paths. In 15 nonmagnetic compounds at room temperature, two of them silicides and none an aluminide, the main method's differed from the measured ones by a median 59%, with one sign wrong, and 5 of 14 elements' signs were wrong too. For equal times the compounds' differed by 57%, with no sign wrong. With the phonons' own scattering they differed by 39%, with no sign wrong, in the 14 that gave a value. Most of the measurements are of films or were read off figures, and three doubtful ones were left out. Other studies of three of our worst misses, which we looked for only afterwards, differ from those used by up to tenfold and lie nearer to ours, so these figures may overstate our errors up to twofold.", "series": ["Crystals in Pnma with 4 Ru, 4 Si and 4 X in the primitive cell: Hall coefficients", "Crystals in Pnma with 4 Si, 4 Ti and 4 X in the primitive cell: Hall coefficients"], "doubts": ["Some of these results are doubtful; see the notes after them."], "with_the_phonons'_scattering": "Its phonons weren't calculated, so its stability is unchecked too.", "Hall_coefficient_at_295_K_for_assumed_scattering_1e-10_m3_C": {"r²SCAN": {"equal_mean_free_paths": {"field along a": 7.55, "field along b": -18.6, "field along c": -22.3, "mean": -11.1}, "equal_relaxation_times": {"field along a": 19.4, "field along b": -9.9, "field along c": -4.42, "mean": 1.7}}, "PBEsol": {"equal_mean_free_paths": {"field along a": 6.03, "field along b": -12.3, "field along c": -15.5, "mean": -7.26}, "equal_relaxation_times": {"field along a": 15.4, "field along b": -7.09, "field along c": -5.1, "mean": 1.07}}, "LAK": {"equal_mean_free_paths": {"field along a": 12.1, "field along b": -20.4, "field along c": -25.8, "mean": -11.4}, "equal_relaxation_times": {"field along a": 29.8, "field along b": -4.67, "field along c": 0.23, "mean": 8.47}}, "HSE06": {"equal_mean_free_paths": {"field along a": 101.0, "field along b": 35.0, "field along c": -107.0, "mean": 9.43}, "equal_relaxation_times": {"field along a": 198.0, "field along b": 115.0, "field along c": 54.4, "mean": 123.0}}, "r²SCAN with spin–orbit coupling": {"equal_mean_free_paths": {"field along a": 7.79, "field along b": -19.1, "field along c": -21.9, "mean": -11.0}, "equal_relaxation_times": {"field along a": 20.1, "field along b": -9.85, "field along c": -3.05, "mean": 2.4}}}, "its_mean_for_equal_paths": {"sign": "The methods disagree on its sign.", "range_across_methods_1e-10_m3_C": 20.8, "as_percent_of_their_mean_size": 210.0, "equal_times_give_the_opposite_sign_in": ["r²SCAN", "PBEsol", "LAK", "r²SCAN with spin–orbit coupling"]}, "by_band_in_r²SCAN_for_equal_paths": {"about": "The bands near the Fermi level, upwards in energy, but for those with next to no part. Two that a screw axis sticks together on a face of the zone count as one.", "bands": [{"percent_of_the_conductivity": 51.4, "part_of_the_mean_Hall_coefficient_1e-10_m3_C": 11.4}, {"percent_of_the_conductivity": 48.6, "part_of_the_mean_Hall_coefficient_1e-10_m3_C": -22.5}]}, "magnetoresistance": {"about": "The rise of the resistivity in a field, in % and to no finer than 0.001, for equal paths. It depends only on the field times the path. A mean is over fields and currents along x, y and z. These values have no lab check.", "transverse_mean": {"r²SCAN": {"100 T nm": 1.6, "1000 T nm": 58.0}, "PBEsol": {"100 T nm": 2.2, "1000 T nm": 61.0}, "LAK": {"100 T nm": 1.7, "1000 T nm": 66.0}, "HSE06": {"100 T nm": 2.5, "1000 T nm": 130.0}, "r²SCAN with spin–orbit coupling": {"100 T nm": 1.7, "1000 T nm": 60.0}}, "longitudinal_mean": {"r²SCAN": {"100 T nm": 0.43, "1000 T nm": 7.3}, "PBEsol": {"100 T nm": 0.66, "1000 T nm": 9.5}, "LAK": {"100 T nm": 0.47, "1000 T nm": 8.1}, "HSE06": {"100 T nm": 0.46, "1000 T nm": 7.9}, "r²SCAN with spin–orbit coupling": {"100 T nm": 0.41, "1000 T nm": 7.1}}, "in_r²SCAN_at_100_T_nm": {"field along x": {"current along x": 0.73, "current along y": 1.5, "current along z": 2.4}, "field along y": {"current along x": 1.1, "current along y": 0.25, "current along z": 1.5}, "field along z": {"current along x": 1.9, "current along y": 1.1, "current along z": 0.29}}}, "Fermi_surface": {"r²SCAN": {"rho_lambda_1e-16_ohm_m2": {"along a": 80.8, "along b": 53.6, "along c": 55.2, "mean": 61.0}, "mean_speed_1e5_m_s": 2.32, "ballistic_conductance_1e15_S_m2": {"(001)": 0.126, "(100)": 0.102, "(010)": 0.13, "(110)": 0.122, "(101)": 0.115, "(011)": 0.135, "(111)": 0.127}}, "PBEsol": {"rho_lambda_1e-16_ohm_m2": {"along a": 65.4, "along b": 46.4, "along c": 45.7, "mean": 51.1}, "mean_speed_1e5_m_s": 2.02, "ballistic_conductance_1e15_S_m2": {"(001)": 0.151, "(100)": 0.125, "(010)": 0.154, "(110)": 0.145, "(101)": 0.141, "(011)": 0.159, "(111)": 0.149}}, "LAK": {"rho_lambda_1e-16_ohm_m2": {"along a": 96.6, "along b": 64.9, "along c": 59.5, "mean": 70.5}, "mean_speed_1e5_m_s": 2.41, "ballistic_conductance_1e15_S_m2": {"(001)": 0.114, "(100)": 0.0864, "(010)": 0.109, "(110)": 0.102, "(101)": 0.102, "(011)": 0.116, "(111)": 0.108}}, "HSE06": {"rho_lambda_1e-16_ohm_m2": {"along a": 288.0, "along b": 198.0, "along c": 158.0, "mean": 202.0}, "mean_speed_1e5_m_s": 2.43, "ballistic_conductance_1e15_S_m2": {"(001)": 0.0419, "(100)": 0.028, "(010)": 0.0363, "(110)": 0.0338, "(101)": 0.0367, "(011)": 0.0398, "(111)": 0.0374}}, "r²SCAN with spin–orbit coupling": {"rho_lambda_1e-16_ohm_m2": {"along a": 81.3, "along b": 55.3, "along c": 56.0, "mean": 62.2}, "mean_speed_1e5_m_s": 2.3, "ballistic_conductance_1e15_S_m2": {"(001)": 0.124, "(100)": 0.101, "(010)": 0.126, "(110)": 0.12, "(101)": 0.114, "(011)": 0.131, "(111)": 0.124}}}, "at_0_K": {"Hall_coefficient_1e-10_m3_C": {"r²SCAN": {"equal_mean_free_paths": {"field along a": 14.4, "field along b": -17.9, "field along c": -26.1, "mean": -9.87}, "equal_relaxation_times": {"field along a": 22.7, "field along b": -9.54, "field along c": -6.41, "mean": 2.25}}, "PBEsol": {"equal_mean_free_paths": {"field along a": 12.1, "field along b": -18.0, "field along c": -21.0, "mean": -8.94}, "equal_relaxation_times": {"field along a": 16.9, "field along b": -9.14, "field along c": -8.27, "mean": -0.16}}, "LAK": {"equal_mean_free_paths": {"field along a": 20.8, "field along b": -19.0, "field along c": -31.4, "mean": -9.9}, "equal_relaxation_times": {"field along a": 36.5, "field along b": -3.13, "field along c": -1.25, "mean": 10.7}}, "HSE06": {"equal_mean_free_paths": {"field along a": 113.0, "field along b": 43.6, "field along c": -203.0, "mean": -15.3}, "equal_relaxation_times": {"field along a": 270.0, "field along b": 177.0, "field along c": 47.5, "mean": 165.0}}, "r²SCAN with spin–orbit coupling": {"equal_mean_free_paths": {"field along a": 15.2, "field along b": -18.0, "field along c": -26.4, "mean": -9.72}, "equal_relaxation_times": {"field along a": 23.2, "field along b": -9.65, "field along c": -5.04, "mean": 2.83}}}, "largest_change_of_a_component_with_finer_meshes_and_sheets_in_r²SCAN": {"equal_mean_free_paths": {"1e-10_m3_C": 0.042, "percent_of_the_largest_component": 0.2}, "equal_relaxation_times": {"1e-10_m3_C": 0.033, "percent_of_the_largest_component": 0.1}}}, "copper_calculated_likewise": {"Hall_coefficient_at_295_K_1e-10_m3_C": {"with_the_phonons'_scattering": {"r²SCAN": -0.399, "PBEsol": -0.389, "RPBE": -0.477}, "equal_mean_free_paths": {"r²SCAN": -0.357, "PBEsol": -0.358, "LAK": -0.35, "HSE06": -0.375}, "equal_relaxation_times": {"r²SCAN": -0.452, "PBEsol": -0.453, "LAK": -0.444, "HSE06": -0.472}}, "transverse_magnetoresistance_at_100_T_nm_percent": {"r²SCAN": 0.027, "PBEsol": 0.027, "LAK": 0.027, "HSE06": 0.028}}, "structure_in_r²SCAN": {"conventional_cell": {"lengths_A": [6.1228, 3.9744, 7.1114], "angles_deg": [90.0, 90.0, 90.0]}, "primitive_vectors_A": [[6.1228, 0.0, 0.0], [0.0, 3.9744, 0.0], [0.0, 0.0, 7.1114]], "fractional_sites": [["Ti", 0.0086, 0.25, 0.1921], ["Ti", 0.4914, 0.75, 0.6921], ["Ti", 0.9914, 0.75, 0.8079], ["Ti", 0.5086, 0.25, 0.3079], ["Ru", 0.163, 0.25, 0.5559], ["Ru", 0.337, 0.75, 0.0559], ["Ru", 0.837, 0.75, 0.4441], ["Ru", 0.663, 0.25, 0.9441], ["Si", 0.2776, 0.25, 0.8797], ["Si", 0.2224, 0.75, 0.3797], ["Si", 0.7224, 0.75, 0.1203], ["Si", 0.7776, 0.25, 0.6203]]}, "notes_on_the_results": {"doubts": ["In HSE06 its Fermi surface is small, so a slight shift of its bands or slight doping could change these values greatly.", "The mean Hall coefficient's sign depends on the scattering: r²SCAN's for equal paths is the opposite of that for equal times, and so may be wrong."]}, "run_times": ["r²SCAN relaxation of the crystal, with a search for lower electronic states, in our DFT code (12 atoms): 302 s on 32 vCPUs (Intel Xeon).", "r²SCAN Fermi sheets at 295 K, with their orbits in a magnetic field, in our DFT code (12 atoms): 60 s on 16 vCPUs (AMD EPYC).", "r²SCAN Fermi sheets at 0 K, with their orbits in a magnetic field, in our DFT code, 2 runs (12 atoms): 55 to 65 s each on 16 vCPUs (AMD EPYC 9755, Intel Xeon).", "PBEsol Fermi sheets at 295 K, with their orbits in a magnetic field, in our DFT code (12 atoms): 87 s on 16 vCPUs (AMD EPYC).", "PBEsol Fermi sheets at 0 K, with their orbits in a magnetic field, in our DFT code (12 atoms): 53 s on 16 vCPUs (Intel Xeon).", "LAK Fermi sheets at 295 K, with their orbits in a magnetic field, in our DFT code (12 atoms): 61 s on 16 vCPUs (AMD EPYC).", "LAK Fermi sheets at 0 K, with their orbits in a magnetic field, in our DFT code (12 atoms): 33 s on 16 vCPUs (Intel Xeon).", "HSE06 Fermi sheets at 295 K, with their orbits in a magnetic field, in our DFT code (12 atoms): 226 s on 16 vCPUs (Intel Xeon).", "HSE06 Fermi sheets at 0 K, with their orbits in a magnetic field, in our DFT code (12 atoms): 124 s on 16 vCPUs (Intel Xeon).", "r²SCAN with spin–orbit coupling Fermi sheets at 295 K, with their orbits in a magnetic field, in our DFT code (12 atoms): 167 s on 16 vCPUs (AMD EPYC).", "r²SCAN with spin–orbit coupling Fermi sheets at 0 K, with their orbits in a magnetic field, in our DFT code (12 atoms): 106 s on 16 vCPUs (Intel Xeon)."]}